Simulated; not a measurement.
{"formula": "Pd2GeSi", "space_group": "P2_1/m", "property": "Bader charges", "method": {"name": "r²SCAN, with Bader's analysis of the density", "program": "our DFT code", "known_error": "In our tests on over 100 crystals, our DFT code's and VASP's mean charges of an element differed by 0.01 e in the median, and by about 0.3 e at most, in perchlorates, where our DFT code's match a calculation with all the electrons."}, "notes": ["Sites are numbered by element in the order of the structure's list, and are given only where an element's atoms differ by 0.05 e or more.", "A Bader charge is not an oxidation state: in a salt it's usually smaller, and in an alloy it also counts how the atoms share the space.", "Our own script averages the atoms' charges, and gives any maximum of the density on a bond between two like atoms of a non-metal or metalloid to those atoms.", "Electrons between the atoms, as in an electride, count as an atom's unless the density has a maximum there."], "structure": {"cell": {"a": 5.667, "b": 3.506, "c": 6.228, "beta": 90.1}, "sites": [["Pd", "2e", 0.001, 0.25, 0.2038], ["Pd", "2e", 0.4933, 0.25, 0.3187], ["Ge", "2e", 0.3185, 0.25, 0.9227], ["Si", "2e", 0.8178, 0.25, 0.5723]], "relaxed_in": "r²SCAN", "starting_structure": "a calculated one from the Open Quantum Materials Database"}, "values": {"mean_charges_e": {"Pd": -0.5, "Ge": 0.32, "Si": 0.69}, "charges_of_unlike_sites_e": {"Pd1": -0.56, "Pd2": -0.45}, "mean_basin_volumes_Å3": {"Pd": 17.0, "Ge": 15.2, "Si": 12.7}}, "ground_state": {"method": "r²SCAN", "program": "our DFT code", "energy_above_hull_meV_per_atom": 48, "magnetic_order": "none"}, "run_times": {"this_property": ["Our DFT code, r²SCAN single point with Bader charges (8 atoms, 672 k-points): 16 s on 16 vCPUs (AMD EPYC)."]}}